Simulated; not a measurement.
{"formula": "Nb3TeI7", "space_group": "P3m1", "property": "point defect", "of": {"defect": "F on I's site", "site": ["I", "3d", 0.8309, 0.1691, 0.7363]}, "method": {"name": "HSE06 supercell at one k-point, with the atoms held where r²SCAN+rVV10 left them after a search in PBEsol, and corrected for its size", "program": "VASP 6.6.1, with our DFT code for the band gap and the permittivities, and pydefect 0.10.1 for the correction"}, "notes": ["Charges from +2 to −2 were calculated, in a supercell of 55 atoms whose images lie 10.3 Å apart. There, at one mean-value k-point, away from Γ, VASP relaxed 16 defect structures with PBEsol, and then, with r²SCAN+rVV10, the best at each charge that the defect held. A relaxation stops, often at its first step in the second functional, once it is predicted to gain under 4 meV more in the first or 8 meV in the second, and that gain is counted. One that runs out of steps may have up to 50 meV left. The size correction (after Kumagai and Oba) uses a static permittivity of 7.4 to 11.0 by axis. Of three sites it is on the one that is lowest at a charge of 0, by 0.56 and 1.15 eV in PBEsol. Its other charges were started only there, and on another site its levels may differ.", "An electron that might trap itself beside it wasn't sought. Only the nearest neighbours are listed, so longer bonds may be left out."], "caution": "The crystal's structure or ground state is in some doubt; see the notes after the results.", "values": {"host_band_gap_eV": 1.17, "stable_charges": [1, 0], "transition_levels": [{"charges": "+1/0", "above_valence_band_eV": 0.2, "below_conduction_band_eV": 0.96}]}, "structure": {"cell": {"a": 7.67, "c": 6.949}, "sites": [["Nb", "3d", 0.132, 0.868, 0], ["Te", "1a", 0, 0, 0.2971], ["I", "1b", "1/3", "2/3", 0.7865], ["I", "3d", 0.5012, 0.4988, 0.2229], ["I", "3d", 0.8309, 0.1691, 0.7363]], "relaxed_in": "r²SCAN+rVV10", "starting_structure": "a calculated one from the Materials Project"}, "ground_state": {"method": "r²SCAN+rVV10", "program": "our DFT code", "energy_above_hull_meV_per_atom": 0, "magnetic_order": "none"}, "notes_on_the_results": {"notes": ["VASP then ran HSE06 on two of the defect's structures and on the perfect cell, with the atoms held. Those are the states that were stable in r²SCAN or might become so, and the hybrid hasn't tested any other charge. The valence-band top is the perfect cell's highest level, moved by r²SCAN's step from its k-point to the true top, and the gap of 1.2 eV is HSE06's by our DFT code. These values leave out spin–orbit coupling, which narrows the ground state's gap by 0.07 eV.", "As the Fermi level rises through the gap, the defect's charge goes from +1 to 0. (+1/0) lies 0.20 eV above the valence-band top and 0.96 eV below the conduction-band bottom. No negative state was found to be stable in the gap.", "Counting from the valence-band top, the study from r²SCAN+rVV10's energies, in the same gap, has (+1/0) at 0.26 eV.", "At a charge of 0, it has 2 Nb at 2.12 Å, where I had 2 Nb at 2.75 Å, and lies 0.8 Å off the site. At a charge of +1, with one unpaired electron and 82% of the atoms' spin on two Nb, it has 2 Nb at 2.12 Å, where I had 2 Nb at 2.75 Å, and lies 1.0 Å off the site.", "The remaining notes are on the crystal's structure and ground state.", "At its size, the gap in r²SCAN+rVV10 is typically 20 to 40% too narrow, by our tests, and can be under half the real one."], "on_the_method": {"known_error": "This sort of defect wasn't checked systematically, but donors' levels deeper than 0.1 eV were 0.3 eV from measured ones on average, and anion vacancies' 0.5 eV."}}, "run_times": {"this_property": ["Our DFT code, r²SCAN single point, 2 runs (11 atoms): 13 s (36 k-points) and 23 s (150 k-points) on 4 vCPUs (AMD EPYC).", "Our DFT code, r²SCAN single point with band energies (11 atoms, 80 k-points, bands at 51 k-points): 15 s on 16 vCPUs (AMD EPYC).", "Our DFT code, r²SCAN single point with band energies (11 atoms, 80 k-points, bands at 10 k-points): 17 s on 4 vCPUs (AMD EPYC).", "Our DFT code, HSE06 single point (11 atoms, 48 k-points): 76 s on 16 vCPUs (Intel Xeon).", "Our DFT code, r²SCAN single point with band energies (11 atoms, 80 k-points, bands at 4 k-points): 14 s on 4 vCPUs (Intel Xeon).", "Our DFT code, r²SCAN DFPT Γ-point phonons, permittivity and Born charges with their ground state (11 atoms, 150 k-points, further k-points of its own for the field's response): 2.4 min on 16 vCPUs (Intel Xeon).", "pydefect, finite-size charge corrections, 14 runs: 2 to 3 s each on 4 vCPUs (AMD EPYC), summing to 35 s.", "Its runs, timed or not, include those on the perfect crystal, and the semilocal search for the defect's structures."]}}